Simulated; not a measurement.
{"formula": "BaAu2F8", "space_group": "I422", "property": "lattice thermal conductivity", "of": {"temperature_K": 300}, "method": {"name": "the phonons' Boltzmann equation with three-phonon, four-phonon and isotope scattering, and wave-like tunnelling between branches, on forces from r²SCAN", "program": "The DFT code, phono3py 4.13 and FourPhonon 1.3, with our own scripts for the force constants", "known_error": "In our tests near 300 K, some in PBEsol, crystals that were too anharmonic for this method or had imaginary modes came out at 0.3 to 4 times the measured value."}, "notes": ["The crystal is taken as perfectly ordered, and any mixing of its elements on one kind of site, as in a solid solution, would usually lower the conductivity, and greatly if their masses differ widely.", "Wavevectors q are in the reciprocal axes of the conventional cell.", "The values leave out spin–orbit coupling.", "The remaining notes are on the crystal's structure and ground state.", "In our tests on compounds of Rh, Ir, Pd, Pt or Au with oxygen or a halogen, the gap in r²SCAN was typically 30 to 50% narrower than HSE06's, which may itself be too wide.", "With spin–orbit coupling a gap in r²SCAN is usually too narrow, so it needn't be nearer the real one than the gap without."], "caution": "Some of these results are doubtful; see the notes after them.", "structure": {"cell": {"a": 5.823, "c": 11.927}, "sites": [["Ba", "2a", 0, 0, 0], ["Au", "4d", 0, 0.5, 0.25], ["F", "16k", 0.163, 0.3303, 0.8643]], "relaxed_in": "r²SCAN", "starting_structure": "a calculated one from the Alexandria database"}, "values": {"conductivity_W_per_m_K": null}, "ground_state": {"method": "r²SCAN", "program": "dft", "energy_above_hull_meV_per_atom": 23, "magnetic_order": "none"}, "notes_on_the_results": {"notes": ["The conductivity isn't settled, since at 300 K the calculated widths of its phonons are on average 15.6% of their frequencies, counting none as over 100%, and we trust this perturbation theory only up to 8%. Without four-phonon scattering, whose calculated rates are unsure once they are so high, the mean width would be 2.9%. The fitted force constants give no imaginary phonon.", "The solution itself came to 0.64 W/(m K), as a mean over directions. That and the figures below may be far off, and count as no values. In our tests, crystals that were too anharmonic mostly came out at 0.4 to 0.9 times their measured conductivities, but CuI at 4 times. The force constants were fitted to the forces in 126 randomly displaced supercells, with Born charges found by perturbation theory with r²SCAN.", "By direction, the solution came to 0.53 W/(m K) in the plane of a and b, and 0.88 along c.", "The heat capacity is 1.92 MJ/(m³ K). In displacements as large as classical thermal motion's, the cubic forces are 18% of the harmonic ones. The strongest bonds set that figure, which says little of a loosely held atom. Over all the modes, most of which carry little heat, the phonons' widths are on average 15.6% of their frequencies, and would be 2.9% without four-phonon scattering. Four-phonon collisions make 37% of the scattering of those that carry the heat.", "Half of the heat is carried by phonons below 23 cm⁻¹, and nine tenths below 132, in a spectrum that reaches 632 and whose widest gap runs from 266 to 544. Half is carried by free paths of over 7.4 nm, in modes that hold 0.85% of the heat capacity. Half is carried by phonons that are faster than 1.3 km/s, and half by those that live longer than 5.2 ps. These medians follow whichever modes still carry the heat, so more scattering can raise them.", "By frequency, in steps of 25 cm⁻¹ from zero, the shares of the heat are 55, 27, 2, 4, 2, 1, 2, 1, 1 and 2%, with 3% above 250. By branch, counted from the lowest at each wavevector, the first 6 carry 32, 26, 22, 1, 0 and 0%, and the other 27 together 18%.", "These are the 8 modes with the largest shares of the heat on this mesh of 810 wavevectors, each with its number of equivalent wavevectors, its frequency, speed and lifetime, and their joint share: branch 3 at q = (0, 0, 1/5), ×2, 17 cm⁻¹, 2.9 km/s, 35 ps, 6.3%; branch 3 at q = (1/9, 0, 0), ×4, 15 cm⁻¹, 2.2 km/s, 19 ps, 4.9%; branch 1 at q = (0, 0, 1/5), ×2, 7 cm⁻¹, 1.3 km/s, 85 ps, 3.2%; branch 1 at q = (1/9, 0, 1/5), ×8, 10 cm⁻¹, 1.2 km/s, 27 ps, 3.0%; branch 3 at q = (1/9, 0, 1/5), ×8, 23 cm⁻¹, 2.5 km/s, 5.4 ps, 2.8%; branch 2 at q = (0, 0, 1/5), ×2, 8 cm⁻¹, 1.4 km/s, 58 ps, 2.6%; branch 1 at q = (1/9, 1/9, 1/5), ×8, 12 cm⁻¹, 1.3 km/s, 18 ps, 2.4%; branch 1 at q = (1/9, 0, 0), ×4, 9 cm⁻¹, 1.4 km/s, 20 ps, 2.1%. The modes nearest Γ also stand for the longer waves that the mesh misses, so their shares, and those of the lowest frequencies, depend on the mesh. The four-phonon rates are sampled at random, so the lifetime and share of a mode that is scattered mostly that way can be far off.", "It would be 68% higher without four-phonon scattering, the same with one isotope of each element, and the same by relaxation times, which treat every collision as resisting the flow. Tunnelling between modes gives 40% of it, or 0.26 W/(m K), which is left out of the shares of the heat above. Our own correction for the longest sound waves, which phono3py's mesh samples poorly, gives 8% of the conductivity. In grains of 100 nm, whose walls scatter every phonon, it is 0.58 W/(m K), or 91% as much. That includes 0.26 W/(m K) of tunnelling, which was calculated again with the walls' scattering added to the modes' widths. Of the heat in those grains, tunnelling aside, half is carried below 27 cm⁻¹ and nine tenths below 154, and the lowest three branches carry 77%. With tunnelling, the conductivity within such a grain is 0.49 W/(m K) along a, 0.49 along b and 0.77 along c. Tunnelling isn't calculated again for the mean values without four-phonon scattering and with one isotope of each element, but is held at 0.26 W/(m K).", "By the fitted force constants, the lowest optical mode at Γ is 38 cm⁻¹, moving the atoms mostly along c, with 63% of its kinetic energy on Au and 37% on F; and the lowest mode of the waves that double the cell, at q = (1/2, 0, 1/2), is 26 cm⁻¹, with 57% of its kinetic energy on Au, 23% on F and 20% on Ba. Under 40 cm⁻¹ the fit can be off by tens of cm⁻¹, and can hide a weak instability. A mode can be low because its atoms are heavy, so these shares needn't show which atom is held most loosely.", "At 300 K its phonons are strongly damped. Heat then also shifts their frequencies, which is left out, and can change the value by a third or more.", "A separate calculation of its harmonic spectrum, by frozen waves, found no imaginary mode at its own wavevectors.", "The remaining notes are on the crystal's structure and ground state.", "The crystal lies 23 meV per atom above another structure of this formula, a measured one (COD 1510360) in space group I-4."]}, "run_times": {"this_property": ["Drawing of randomly displaced supercells: 2 s on 4 vCPUs (Intel Xeon).", "r²SCAN single point, 62 runs: from 7 s (44 atoms, 2×2×2 k-mesh) to 28 s (55 atoms, 9 k-points) on 16 vCPUs, summing to 13 min.", "r²SCAN single point, 68 runs: from 7 s (33 atoms, 4 k-points) to 43 s (33 atoms, 12 k-points) on 4 vCPUs, summing to 24 min.", "r²SCAN DFPT permittivity and Born charges with their ground state (11 atoms, 75 k-points, further k-points of its own for the field's response): 9 s on 16 vCPUs (Intel Xeon).", "phono3py and FourPhonon, phonon Boltzmann transport with three-phonon scattering and randomly sampled four-phonon processes, after a fit of force constants to given forces (11 atoms, 810 three-phonon q-points): 2.9 min on 16 vCPUs (AMD EPYC).", "Together these used 6.0 vCPU-hours."]}}